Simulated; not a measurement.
{"formula": "PtTe2", "space_group": "Pnma", "property": "relaxed structure and formation energy", "method": {"name": "r²SCAN+rVV10", "program": "our DFT code"}, "notes": ["A learned potential took the relaxation's first steps, and DFT finished it. No distortion of lower symmetry was looked for, except any that an order of spins or orbitals brings, so the crystal may be unstable against one.", "The values with spin–orbit coupling rest on a further run, with no atom moved. All the others leave it out. In our tests on six compounds, our DFT code and VASP differed by 0.01 eV per atom on average in the coupling's effect on the formation energy.", "The hull is built from a list of measured and predicted phases of these elements, in the same method. Most of those were relaxed by a learned potential and then loosely by DFT, which in a few left the potential's cell as it was.", "In our tests the cohesive energies of 22 transition metals missed by 0.4 eV per atom on average, and a compound carries its elements' errors in proportion.", "The states at the Fermi level are averaged over about 0.1 eV.", "A label such as Te1 counts that element's sites, in the structure's order.", "The formation energy is relative to fcc Pt and trigonal Te."], "structure": {"cell": {"a": 13.92, "b": 4.047, "c": 5.352}, "sites": [["Pt", "4c", 0.1274, 0.25, 0.0046], ["Te", "4c", 0.3056, 0.25, 0.2225], ["Te", "4c", 0.4563, 0.25, 0.7554]], "relaxed_in": "r²SCAN+rVV10", "before_relaxation": {"source": "a calculated one from the Alexandria database", "space_group": "Pnma", "cell": {"a": 14.058, "b": 4.1, "c": 5.385}, "sites": [["Pt", "4c", 0.1282, 0.25, 0.0032], ["Te", "4c", 0.3063, 0.25, 0.2206], ["Te", "4c", 0.4556, 0.25, 0.7537]]}}, "values": {"formation_energy_eV_per_atom": -0.36, "energy_above_hull_meV_per_atom": 66, "cohesive_energy_eV_per_atom": 4.07, "band_gap_eV": 0.0, "states_at_fermi_level_per_eV_per_atom": 0.37, "unenhanced_sommerfeld_coefficient_mJ_per_K2_per_mol_of_atoms": 0.87, "density_g_per_cm3": 9.92, "volume_Å3_per_atom": 25.13, "magnetic_order": "none", "formation_energy_with_spin_orbit_eV_per_atom": -0.333, "band_gap_with_spin_orbit_eV": 0.0, "states_at_fermi_level_with_spin_orbit_per_eV_per_atom": 0.38, "dimensions_of_bonding": 3, "is_polar": false, "nearest_neighbours_Å": {"Pt–Te": 2.69}, "neighbours": {"Pt": "6 Te (4 at 2.69, 1 at 2.74 and 1 at 2.76 Å) [PtTe₆ octahedron, angles 82 to 100°]", "Te1": "3 Pt (2 at 2.69 and 1 at 2.74 Å)", "Te2": "3 Pt (2 at 2.69 and 1 at 2.76 Å)"}, "lowest_mixture_of_other_formulas": [{"formula": "Pt2Te3", "space_group": "R-3m", "share_of_atoms": 0.714, "formation_energy_eV_per_atom": -0.415, "structure_is_from": "the Materials Project"}, {"formula": "PtTe5", "space_group": "P2/m", "share_of_atoms": 0.286, "formation_energy_eV_per_atom": -0.175, "structure_is_from": "Alexandria"}], "energy_above_that_mixture_meV_per_atom": -14}, "measured": ["Measured on PtTe2 (layered 1T, P-3m1): band gap 0.5 eV (monolayer, scanning tunneling spectroscopy).", "Measured on PtTe2 (1T monolayer, P-3m1): band gap 0.51 eV (monolayer, film, scanning tunneling spectroscopy).", "Measured on PtTe2 (moncheite, P-3m1): density 10.16 g/cm³.", "Measured on PtTe2 (CdI2 type, P-3m1): density 9.8 g/cm³ (single crystal, slightly Pt-deficient, trace S, hydrostatic weighing).", "Measured on PtTe2 (P-3m1): formation enthalpy -14 kcal/mol (298 K).", "Measured on PtTe2 (P-3m1): formation enthalpy -0.28 eV/atom (powder, 298.15 K, calorimetry).", "Measured on Te2Pt (P-3m1): volume 24.43 Å³/atom (diffraction)."], "notes_on_the_results": {"notes": ["Through its 6 Te, Pt shares edges with 4 Pt, and corners with 4 Pt (Pt–Te–Pt 124°).", "The crystal lies 66 meV per atom above another structure of this formula, a measured one (COD 1537197) in space group P-3m1. That structure has a formation energy of −0.427 eV per atom and 24.9 Å³ per atom, and is listed with 3 atoms in its primitive cell. On its own mesh of k-points, that structure's gap is zero in r²SCAN+rVV10.", "No lower state came from starting with parallel spins."], "on_the_method": {"known_error": "On compounds with a large volume per atom in our tests, it missed measured formation enthalpies by 0.06 eV per atom and volumes by 1.7% on average. Its competing phases and elements may have used any of our builds. Put on one zero, their energies agreed within 0.13 meV per atom in nine of ten, but about one magnetic run in fifty ended in another state."}}, "run_times": {"relaxation_and_ground_state": ["The learned potential PET-MAD, first guess at the structure, which DFT may not use (12 atoms): 12 s on 4 vCPUs (Intel Xeon).", "Our DFT code, r²SCAN+rVV10 single point, 2 runs (12 atoms): 8 s (112 k-points, light settings) and 22 s (32 k-points, spin-polarised) on 4 vCPUs.", "Our DFT code, r²SCAN+rVV10 single point, 3 runs (12 atoms): from 9 s to 19 s (both of those: 112 k-points, spin-polarised, light settings) on 16 vCPUs, summing to 38 s.", "Our DFT code, r²SCAN+rVV10 relaxation (12 atoms, 120 k-points, 8 steps): 21 s on 16 vCPUs (Intel Xeon).", "Our DFT code, r²SCAN+rVV10 single point with band energies (12 atoms, 140 k-points, bands at 138 k-points): 15 s on 16 vCPUs (Intel Xeon).", "Our DFT code, r²SCAN+rVV10 single point with density of states (12 atoms, 72 k-points, 576-point k-mesh for the density of states): 8 s on 16 vCPUs (AMD EPYC).", "Our DFT code, r²SCAN+rVV10+SOC single point with density of states (12 atoms, 72 k-points, 576-point k-mesh for the density of states): 48 s on 16 vCPUs (Intel Xeon).", "Together these used 37 vCPU-minutes."]}}